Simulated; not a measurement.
{"material": "amorphous BeTiO₃ on GaN", "family": "amorphous insulators on GaN and silicon carbide", "design": {"channel": "GaN", "host": "Ti", "guest": "Be", "share": 0.5, "nitrogen": 0}, "what": "one cell of amorphous BeTiO₃", "formula": "Be24Ti24O72", "method": "Quenched from the melt with the learned potential PET-MAD, which also gave the vibrations, and relaxed with its cell in r²SCAN (our DFT code). The gap with vibrations is from one snapshot, so its difference from the gap at rest is noisy. A gap is at Γ. It passes over one filled level for every 20 anions, and up to as many empty ones that are spread over fewer than ten atoms. The optical permittivity is from r²SCAN in VASP.", "check_against_measurements": {"summary": "Barriers for holes were compared with 18 photoemission values from three groups, mostly of simple oxides on GaN. A change of insulator within one group's values was 0.63 eV off, against 1.03 eV for predicting no change, but among the metal oxides alone it was hardly better than predicting no change. Barriers for electrons failed the same check (1.6 eV off, no better than no change), and oxynitrides, the interface's own dipole and the other properties are unchecked.", "properties": {"barrier for holes": {"bar": "missed, with an error in a change of 0.63 eV, where 0.5 was allowed and predicting no change gives 1.03", "least_change_taken_as_resolved": "0.65 eV"}}, "failed": {"barrier for electrons": "an error in a change of 1.63 eV, against a bar of 0.50 and 1.60 for predicting no change"}}, "known_limit": "Against 12 measured cases on GaN and SiC, ten of this method's conduction edges were within about 0.8 eV, as often high as low. MgO's was about 3 eV too low, and that of an oxide of Al and Ti 1.5 eV too high. So a change in the barrier for electrons between insulators was no better than predicting none.", "caveats": ["By our own rule, a cell is partly crystallised if its cations' strongest Bragg peak is over half a perfect crystal's. Glassy ones have 0.15 to 0.4 of it, and some lie between.", "The hybrid's gaps of these glasses can miss those of real films by about 2 eV either way. Silica's is 9.9 eV against a measured 8.9 (Afanas'ev and Stesmans, 2000), and MgO's barriers on GaN are 2.3 eV for holes and 0.1 for electrons, against a measured 1.2 and 2.8 (Supardan and colleagues, 2019)."], "quench_ps": 14.7, "partly_crystallised": false, "density_g_cm3": 3.022, "optical_permittivity_zz": 3.927, "gap_ev": {"r2scan": 3.515, "hse06": 4.751, "dielectric_dependent_pbe0": 5.567, "dielectric_dependent_pbe0_with_vibrations": 5.314}, "cations": {"Be": {"anions_around": 3.5, "median_bond_angstrom": 1.595}, "Ti": {"anions_around": 5.458, "median_bond_angstrom": 1.924}}, "largest_force_left_ev_angstrom": 0.034, "structure_from_learned_potential": {"lattice_angstrom": [[11.097, 0.0, 0.0], [0.0, 11.097, 0.0], [0.0, 0.0, 11.097]], "sites_fractional": [["O", 0.6471, 0.7444, 0.4326], ["O", 0.4658, 0.7994, 0.5722], ["O", 0.3037, 0.7447, 0.7723], ["O", 0.2743, 0.3766, 0.9248], ["Be", 0.9668, 0.0461, 0.4551], ["O", 0.2433, 0.7947, 0.509], ["Be", 0.5166, 0.9167, 0.9418], ["O", 0.937, 0.974, 0.7697], ["Be", 0.5748, 0.2201, 0.6865], ["O", 0.153, 0.9288, 0.6885], ["O", 0.2626, 0.3548, 0.564], ["O", 0.0433, 0.6803, 0.4125], ["Ti", 0.0025, 0.0529, 0.942], ["O", 0.0226, 0.7791, 0.1752], ["Be", 0.7763, 0.6058, 0.7559], ["O", 0.7212, 0.9192, 0.6705], ["Be", 0.9236, 0.6142, 0.3555], ["Be", 0.5832, 0.2248, 0.1464], ["Be", 0.1662, 0.069, 0.7358], ["Be", 0.7823, 0.2336, 0.5653], ["Ti", 0.3431, 0.6676, 0.6219], ["O", 0.6976, 0.6448, 0.6336], ["Ti", 0.9912, 0.6088, 0.5898], ["Ti", 0.364, 0.4071, 0.4272], ["O", 0.5652, 0.5316, 0.0668], ["Be", 0.0172, 0.8952, 0.6498], ["Ti", 0.3792, 0.7189, 0.116], ["O", 0.4263, 0.544, 0.664], ["Be", 0.733, 0.6496, 0.4995], ["O", 0.8915, 0.5351, 0.7115], ["O", 0.3013, 0.6141, 0.0273], ["Ti", 0.4106, 0.2731, 0.914], ["O", 0.6964, 0.9021, 0.2244], ["O", 0.0298, 0.4439, 0.5692], ["O", 0.9329, 0.4858, 0.286], ["O", 0.8697, 0.1047, 0.544], ["Ti", 0.2318, 0.1772, 0.5498], ["Be", 0.4211, 0.8001, 0.8313], ["O", 0.9185, 0.1932, 0.9755], ["O", 0.6309, 0.345, 0.221], ["O", 0.0851, 0.1396, 0.4235], ["O", 0.011, 0.4134, 0.9984], ["Ti", 0.181, 0.4964, 0.9777], ["Ti", 0.017, 0.3889, 0.1685], ["O", 0.7707, 0.3486, 0.9723], ["O", 0.5633, 0.3467, 0.6272], ["O", 0.5136, 0.6836, 0.2379], ["O", 0.3826, 0.6247, 0.4483], ["O", 0.5022, 0.4064, 0.8412], ["O", 0.7434, 0.329, 0.4553], ["O", 0.3416, 0.1377, 0.9932], ["Be", 0.9261, 0.4111, 0.6566], ["Ti", 0.13, 0.867, 0.1065], ["O", 0.8758, 0.2865, 0.6652], ["O", 0.8497, 0.9574, 0.9901], ["O", 0.1234, 0.6029, 0.8636], ["O", 0.9924, 0.9104, 0.5052], ["O", 0.7965, 0.735, 0.8326], ["O", 0.2073, 0.4871, 0.3878], ["Ti", 0.9934, 0.8531, 0.3381], ["Ti", 0.6145, 0.7874, 0.6421], ["Be", 0.3768, 0.1707, 0.2983], ["Ti", 0.706, 0.7382, 0.2458], ["O", 0.6749, 0.1523, 0.6231], ["Ti", 0.6237, 0.4264, 0.9559], ["O", 0.0743, 0.0235, 0.0989], ["Be", 0.9584, 0.1809, 0.6315], ["O", 0.3001, 0.1133, 0.6925], ["O", 0.2723, 0.0207, 0.4873], ["O", 0.7022, 0.5477, 0.2871], ["O", 0.8557, 0.7365, 0.306], ["O", 0.4296, 0.9425, 0.8347], ["O", 0.1275, 0.0989, 0.8662], ["O", 0.5481, 0.7452, 0.7802], ["Ti", 0.7031, 0.978, 0.0805], ["O", 0.0933, 0.1626, 0.645], ["Be", 0.4054, 0.0638, 0.7729], ["Be", 0.91, 0.3319, 0.948], ["Be", 0.2826, 0.9613, 0.3561], ["Ti", 0.8056, 0.8954, 0.832], ["O", 0.2768, 0.0793, 0.2566], ["O", 0.3567, 0.2424, 0.41], ["O", 0.4763, 0.1547, 0.2083], ["Be", 0.8047, 0.232, 0.067], ["Ti", 0.2103, 0.6698, 0.4088], ["O", 0.1557, 0.483, 0.1498], ["Be", 0.7554, 0.0437, 0.6118], ["O", 0.6858, 0.5548, 0.8615], ["Be", 0.2243, 0.9182, 0.5681], ["O", 0.7015, 0.1413, 0.1032], ["O", 0.7194, 0.7171, 0.0796], ["O", 0.5288, 0.2901, 0.0253], ["Be", 0.5, 0.4387, 0.707], ["Ti", 0.7799, 0.3956, 0.3009], ["O", 0.0926, 0.2509, 0.2051], ["Be", 0.1659, 0.4552, 0.539], ["O", 0.2646, 0.6694, 0.2497], ["O", 0.9434, 0.0104, 0.3093], ["Ti", 0.3824, 0.0437, 0.1137], ["O", 0.5265, 0.9829, 0.0651], ["O", 0.4898, 0.177, 0.7916], ["Ti", 0.545, 0.4899, 0.2348], ["O", 0.0146, 0.7498, 0.6875], ["Ti", 0.4748, 0.7592, 0.3982], ["O", 0.656, 0.8978, 0.9202], ["O", 0.306, 0.873, 0.103], ["O", 0.1009, 0.8468, 0.9381], ["Be", 0.2517, 0.518, 0.2457], ["O", 0.3806, 0.4504, 0.2506], ["Ti", 0.1373, 0.7562, 0.8083], ["Be", 0.6141, 0.3703, 0.5012], ["O", 0.1876, 0.594, 0.5873], ["O", 0.406, 0.8862, 0.337], ["O", 0.4801, 0.7676, 0.9793], ["Ti", 0.6438, 0.7035, 0.9377], ["O", 0.1527, 0.9073, 0.3014], ["O", 0.8579, 0.5969, 0.4833], ["O", 0.5292, 0.4394, 0.417], ["O", 0.858, 0.3019, 0.1862], ["Ti", 0.0962, 0.0991, 0.2662]]}, "structure_after_r2scan": {"lattice_angstrom": [[11.221, -0.022, 0.164], [-0.022, 10.999, 0.327], [0.164, 0.327, 11.217]], "sites_fractional": [["O", 0.6514, 0.7349, 0.4212], ["O", 0.4695, 0.7877, 0.5685], ["O", 0.3003, 0.7515, 0.7583], ["O", 0.2836, 0.3842, 0.9371], ["Be", 0.9621, 0.0435, 0.4457], ["O", 0.2437, 0.7914, 0.5146], ["Be", 0.5186, 0.9145, 0.9403], ["O", 0.9219, 0.9702, 0.7241], ["Be", 0.5733, 0.2204, 0.6899], ["O", 0.1423, 0.9223, 0.6841], ["O", 0.2577, 0.3483, 0.5599], ["O", 0.044, 0.6762, 0.4152], ["Ti", 0.9978, 0.0707, 0.9694], ["O", 0.0342, 0.779, 0.1762], ["Be", 0.7765, 0.6053, 0.7584], ["O", 0.708, 0.9158, 0.6617], ["Be", 0.924, 0.6127, 0.3619], ["Be", 0.5869, 0.2236, 0.1525], ["Be", 0.1509, 0.0618, 0.7313], ["Be", 0.7788, 0.233, 0.5636], ["Ti", 0.335, 0.658, 0.619], ["O", 0.6955, 0.6456, 0.639], ["Ti", 0.9888, 0.6036, 0.5924], ["Ti", 0.359, 0.4037, 0.4233], ["O", 0.5618, 0.5344, 0.0688], ["Be", 0.0081, 0.8885, 0.6379], ["Ti", 0.3859, 0.7196, 0.1192], ["O", 0.4219, 0.5395, 0.6718], ["Be", 0.7341, 0.6537, 0.5052], ["O", 0.8852, 0.524, 0.7143], ["O", 0.3034, 0.6281, 0.0238], ["Ti", 0.415, 0.2787, 0.9204], ["O", 0.6979, 0.8979, 0.2048], ["O", 0.0267, 0.4393, 0.5724], ["O", 0.931, 0.4874, 0.2933], ["O", 0.8616, 0.1044, 0.529], ["Ti", 0.2277, 0.1713, 0.5466], ["Be", 0.4113, 0.8129, 0.806], ["O", 0.9264, 0.2149, 0.9934], ["O", 0.6315, 0.3437, 0.2237], ["O", 0.087, 0.1349, 0.4185], ["O", 0.0134, 0.433, 0.0115], ["Ti", 0.1913, 0.5063, 0.9843], ["Ti", 0.0192, 0.3984, 0.1765], ["O", 0.775, 0.3633, 0.9857], ["O", 0.5681, 0.3518, 0.632], ["O", 0.5145, 0.6774, 0.242], ["O", 0.3778, 0.6238, 0.449], ["O", 0.5137, 0.4078, 0.8449], ["O", 0.7385, 0.3326, 0.4577], ["O", 0.3381, 0.1398, 0.001], ["Be", 0.9202, 0.4002, 0.6577], ["Ti", 0.1417, 0.8609, 0.0953], ["O", 0.8713, 0.273, 0.6615], ["O", 0.8539, 0.9754, 0.9679], ["O", 0.1306, 0.6006, 0.8599], ["O", 0.987, 0.905, 0.4971], ["O", 0.7987, 0.7395, 0.8253], ["O", 0.2054, 0.4907, 0.3901], ["Ti", 0.0004, 0.8501, 0.3361], ["Ti", 0.6063, 0.7823, 0.6518], ["Be", 0.3781, 0.1636, 0.3008], ["Ti", 0.7159, 0.7323, 0.2429], ["O", 0.6703, 0.1504, 0.6252], ["Ti", 0.6251, 0.4295, 0.9641], ["O", 0.0894, 0.0207, 0.1015], ["Be", 0.9487, 0.1631, 0.6279], ["O", 0.2886, 0.1074, 0.6939], ["O", 0.2754, 0.0166, 0.4876], ["O", 0.7027, 0.5466, 0.2806], ["O", 0.8613, 0.7367, 0.3024], ["O", 0.4248, 0.9445, 0.8388], ["O", 0.101, 0.0902, 0.8569], ["O", 0.536, 0.7464, 0.792], ["Ti", 0.7019, 0.987, 0.0668], ["O", 0.0852, 0.1542, 0.6344], ["Be", 0.393, 0.0702, 0.778], ["Be", 0.9132, 0.3555, 0.9636], ["Be", 0.2853, 0.9542, 0.3607], ["Ti", 0.8059, 0.9012, 0.8149], ["O", 0.2793, 0.075, 0.2585], ["O", 0.3497, 0.2389, 0.4048], ["O", 0.4812, 0.1466, 0.2151], ["Be", 0.8083, 0.2435, 0.08], ["Ti", 0.2103, 0.6791, 0.4061], ["O", 0.1596, 0.4892, 0.1559], ["Be", 0.7473, 0.0414, 0.6011], ["O", 0.6867, 0.5612, 0.8675], ["Be", 0.2231, 0.913, 0.5701], ["O", 0.7069, 0.1461, 0.1073], ["O", 0.7341, 0.7067, 0.0782], ["O", 0.5306, 0.288, 0.0308], ["Be", 0.5064, 0.4409, 0.711], ["Ti", 0.7785, 0.3956, 0.3018], ["O", 0.0954, 0.2538, 0.2003], ["Be", 0.162, 0.4519, 0.5367], ["O", 0.267, 0.6718, 0.2486], ["O", 0.953, 0.0115, 0.3011], ["Ti", 0.3891, 0.043, 0.1177], ["O", 0.5322, 0.9992, 0.0494], ["O", 0.4778, 0.1822, 0.7927], ["Ti", 0.5449, 0.4905, 0.2354], ["O", 0.0127, 0.7405, 0.6847], ["Ti", 0.4817, 0.7532, 0.3972], ["O", 0.6602, 0.9016, 0.9145], ["O", 0.3153, 0.8769, 0.1032], ["O", 0.1104, 0.8373, 0.9365], ["Be", 0.2506, 0.5229, 0.2507], ["O", 0.3792, 0.4545, 0.2515], ["Ti", 0.1354, 0.7576, 0.8014], ["Be", 0.6109, 0.373, 0.5028], ["O", 0.1848, 0.5861, 0.588], ["O", 0.4097, 0.8823, 0.3355], ["O", 0.5025, 0.7738, 0.0063], ["Ti", 0.6513, 0.7077, 0.9464], ["O", 0.1612, 0.8903, 0.3144], ["O", 0.8559, 0.5989, 0.4887], ["O", 0.523, 0.4351, 0.417], ["O", 0.862, 0.3051, 0.195], ["Ti", 0.104, 0.1016, 0.2651]]}, "run_times": ["r²SCAN and HSE06 on the channel's crystal in our DFT code (4 atoms): 11 s on 16 vCPUs (Intel Xeon).", "melt, quench and vibrations of the glass with PET-MAD, 6 runs (120 atoms): 2,001 to 2,997 s each on 4 vCPUs (AMD EPYC, Intel Xeon).", "r²SCAN relaxation of the glass in our DFT code, 6 runs (120 atoms): 255 to 1,014 s each on 16 vCPUs (AMD EPYC, Intel Xeon).", "levels of the glass in our DFT code, once with HSE06 and twice with dielectric-dependent PBE0, 6 runs (120 atoms): 254 to 688 s each on 16 vCPUs (AMD EPYC, Intel Xeon).", "melt and quench of the insulator on the channel with PET-MAD, 10 runs (302 atoms): 736 to 1,907 s each on 16 vCPUs (AMD EPYC, Intel Xeon).", "r²SCAN relaxation of the stack in our DFT code, 10 runs (392 atoms): 367 to 690 s each on 16 vCPUs (AMD EPYC, Intel Xeon)."]}